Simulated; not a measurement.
{"formula": "Ca2Ir4CuGe3", "space_group": "P-4m2", "property": "relaxed structure and formation energy", "method": {"name": "r²SCAN", "program": "our DFT code", "known_error": "On alloys and other crystals with few anions or none in our tests, it missed measured formation enthalpies by 0.05 eV per atom and volumes by 1.5% on average. Its competing phases and elements may have used any of our builds. Put on one zero, their energies agreed within 0.13 meV per atom in nine of ten, but about one magnetic run in fifty ended in another state."}, "notes": ["A learned potential took the relaxation's first steps, and DFT finished it. No distortion of lower symmetry was looked for, except any that an order of spins or orbitals brings, so the crystal may be unstable against one.", "The values with spin–orbit coupling rest on a further run, with no atom moved. All the others leave it out. In our tests on six compounds, our DFT code and VASP differed by 0.01 eV per atom on average in the coupling's effect on the formation energy.", "The hull is built from a list of measured and predicted phases of these elements, in the same method. Most of those were relaxed by a learned potential and then loosely by DFT, which in a few left the potential's cell as it was.", "In our tests the cohesive energies of 22 transition metals missed by 0.4 eV per atom on average, and a compound carries its elements' errors in proportion.", "The states at the Fermi level are averaged over about 0.1 eV.", "A label such as Ir1 counts that element's sites, in the structure's order.", "The formation energy is relative to fcc Ca, fcc Ir, fcc Cu and diamond Ge.", "Our list of phases has no other structure of this formula, so none was compared."], "values": {"formation_energy_eV_per_atom": -0.598, "energy_above_hull_meV_per_atom": 35, "cohesive_energy_eV_per_atom": 5.42, "band_gap_eV": 0.0, "states_at_fermi_level_per_eV_per_atom": 0.34, "unenhanced_sommerfeld_coefficient_mJ_per_K2_per_mol_of_atoms": 0.81, "density_g_per_cm3": 10.66, "volume_Å3_per_atom": 17.61, "magnetic_order": "none", "formation_energy_with_spin_orbit_eV_per_atom": -0.577, "band_gap_with_spin_orbit_eV": 0.0, "states_at_fermi_level_with_spin_orbit_per_eV_per_atom": 0.37, "dimensions_of_bonding": 3, "is_polar": false, "nearest_neighbours_Å": {"Ir–Ge": 2.41, "Ir–Cu": 2.48, "Ca–Ir": 3.15}, "neighbours": {"Ca": "8 Ir (4 at 3.15 and 4 at 3.33 Å), 6 Ge (4 at 3.20 and 2 at 3.25 Å) and 2 Cu at 3.25 Å", "Ir1 and Ir2": "4 Ge at 2.46 Å, 4 Ir at 2.94 Å and 4 Ca at 3.33 Å", "Ir3": "3 Ge (1 at 2.41 and 2 at 2.48 Å), 2 Cu at 2.48 Å and 4 Ca at 3.15 Å", "Cu": "4 Ir at 2.48 Å, 4 Ge at 2.94 Å and 4 Ca at 3.25 Å [distorted cuboctahedron]", "Ge1": "4 Ir at 2.48 Å, 4 Cu at 2.94 Å and 4 Ca at 3.25 Å [distorted cuboctahedron]", "Ge2": "5 Ir (1 at 2.41 and 4 at 2.46 Å) and 4 Ca at 3.20 Å"}, "shortest_distances_of_other_pairs_Å": {"Ge–Ge": 3.96}, "lowest_mixture_of_other_formulas": [{"formula": "CaIr2Ge2", "space_group": "I4/mmm", "share_of_atoms": 0.75, "formation_energy_eV_per_atom": -0.736, "structure_is_from": "the Materials Project"}, {"formula": "CaIr2", "space_group": "P6_3/mmc", "share_of_atoms": 0.15, "formation_energy_eV_per_atom": -0.545, "structure_is_by_analogy": true}, {"formula": "Cu", "share_of_atoms": 0.1}], "energy_above_that_mixture_meV_per_atom": 35}, "structure": {"cell": {"a": 4.158, "c": 10.184}, "sites": [["Ca", "2g", 0, 0.5, 0.2551], ["Ir", "1a", 0, 0, 0], ["Ir", "1b", 0.5, 0.5, 0], ["Ir", "2g", 0, 0.5, 0.6332], ["Cu", "1c", 0.5, 0.5, 0.5], ["Ge", "1d", 0, 0, 0.5], ["Ge", "2g", 0, 0.5, 0.87]], "relaxed_in": "r²SCAN", "before_relaxation": {"source": "a calculated one from the Alexandria database", "space_group": "P-4m2", "cell": {"a": 4.175, "c": 10.381}, "sites": [["Ca", "2g", 0, 0.5, 0.2551], ["Ir", "1a", 0, 0, 0], ["Ir", "1b", 0.5, 0.5, 0], ["Ir", "2g", 0, 0.5, 0.635], ["Cu", "1c", 0.5, 0.5, 0.5], ["Ge", "1d", 0, 0, 0.5], ["Ge", "2g", 0, 0.5, 0.8698]]}}, "notes_on_the_results": {"notes": ["No lower state came from starting with parallel or opposed spins."]}, "run_times": {"relaxation_and_ground_state": ["The learned potential PET-MAD, first guess at the structure, which DFT may not use (10 atoms): 16 s on 4 vCPUs (AMD EPYC).", "Our DFT code, r²SCAN single point, 10 runs: from 14 s (10 atoms, 196 k-points, light settings) to 51 s (20 atoms, 98 k-points, spin-polarised, light settings) on 4 vCPUs (AMD EPYC), summing to 4.8 min.", "Our DFT code, r²SCAN single point, 2 runs (20 atoms, 108 k-points, spin-polarised, light settings): 27 to 32 s each on 16 vCPUs (AMD EPYC).", "Our DFT code, r²SCAN relaxation (10 atoms, 256 k-points, 5 steps): 12 s on 16 vCPUs (AMD EPYC).", "Our DFT code, r²SCAN single point with band energies (10 atoms, 256 k-points, bands at 126 k-points): 17 s on 16 vCPUs (AMD EPYC).", "Our DFT code, r²SCAN single point with density of states (10 atoms, 147 k-points, 1,176-point k-mesh for the density of states): 34 s on 4 vCPUs (AMD EPYC).", "Our DFT code, r²SCAN+SOC single point with density of states (10 atoms, 147 k-points, 1,176-point k-mesh for the density of states): 45 s on 16 vCPUs (AMD EPYC).", "Together these used 58 vCPU-minutes."]}}